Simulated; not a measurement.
{"formula": "SrMoF5", "space_group": "C2/c", "property": "band gap and magnetic moments under pressure", "method": {"name": "r²SCAN+U (U = 2.7 eV on Mo), from cells of slightly less and more volume with the shape and atoms relaxed, at 0 K", "program": "dft", "known_error": "In our tests of r²SCAN on nine mostly stiff crystals without moments, the gap's dE/d ln V was on average 1.0 eV from the measured one and its dE/dP 7 meV per GPa, though a soft crystal's error per GPa can be many times that, and those tests say nothing of a magnet's slopes."}, "notes": ["The remaining notes are on the crystal's structure and ground state.", "The gap in r²SCAN+U may be too narrow, but a U on Mo or W can also open a gap in a crystal that is really a metal.", "r²SCAN+U can choose the wrong magnetic order, or give one to a crystal that really has none."], "caution": "The crystal's structure or ground state is in some doubt; see the notes after the results.", "values": {"gap_slope_with_pressure_meV_per_GPa": 23.3, "gap_slope_with_log_volume_eV": -1.54, "least_direct_gap_slope_with_log_volume_eV": -1.54, "log_moment_slope_with_log_volume": 0.05, "hydrostatic_bulk_modulus_GPa": 66.0}, "structure": {"cell": {"a": 9.641, "b": 6.959, "c": 8.064, "beta": 114.65}, "sites": [["Sr", "4e", 0, 0.4585, 0.25], ["Mo", "4a", 0, 0, 0], ["F", "4e", 0, 0.0852, 0.25], ["F", "8f", 0.0093, 0.2951, 0.9726], ["F", "8f", 0.231, 0.0209, 0.6187]], "relaxed_in": "r²SCAN+U (U = 2.7 eV on Mo)", "starting_structure": "a guess, made by putting other elements into a known structure and scaling its cell"}, "ground_state": {"method": "r²SCAN+U", "program": "dft", "energy_above_hull_meV_per_atom": 25, "band_gap_eV": 4.09, "magnetic_order": "antiferromagnetic"}, "notes_on_the_results": {"notes": ["With 2% less and more volume (steps of 0.02 in ln V), and the shape and atoms relaxed, in the same magnetic order, the pressure changes by +1.34 and −1.30 GPa, which is a bulk modulus of 66.0 GPa. Each 1% of volume changes a by 0.29%, b by 0.39% and c by 0.32%, and the angles too.", "The r²SCAN+U gap changes by +32 meV when squeezed and by −29 meV when stretched, so dE/d ln V is −1.54 eV and dE/dP is 23.3 meV per GPa.", "The gap stays direct, so the least direct gap has nearly the same slope.", "The integral of the spin density's size, which is 0.43 μB per atom, changes by −0.10% when squeezed and by +0.09% when stretched, so d ln m/d ln V is 0.05.", "The remaining notes are on the crystal's structure and ground state.", "In rougher runs, whose k-points may differ, another magnetic order lies only 2.3 meV per Mo above the one that is given, and has a gap in r²SCAN+U that is about 0.5 eV narrower."]}, "run_times": {"this_property": ["r²SCAN+U relaxation in a fixed cell, 7 runs (14 atoms, 180 k-points, spin-polarised): from 58 s to 97 s (both of those: 4 steps) on 16 vCPUs (Intel Xeon), summing to 8.5 min.", "r²SCAN+U single point with band energies, 3 runs (14 atoms, 180 k-points, bands at 95 k-points, spin-polarised): 36 to 48 s each on 16 vCPUs (Intel Xeon), summing to 2.1 min.", "Together these used 2.8 vCPU-hours."]}}